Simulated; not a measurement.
{"title": "Diffusion of Al through RuTi, by Ti vacancies", "series": ["Al in intermetallic compounds, on a host atom's site", "Guests in RuTi, on the Ti site"], "method": "Plane-wave PAW DFT in our DFT code, in a neutral periodic cell of the ideal crystal, of fixed size, at 0 K, with no zero-point energy or spin–orbit coupling. The learned potential PET-OMat-S 1.0 proposed starting structures, and gives none of the values. r²SCAN relaxed them with quicker settings: a 2×2×2 k-mesh, a smearing of 0.2 eV, coarser grids, larger cores for a host's late metals, and plane waves that fade out around 390 eV. r²SCAN's energies are single points at those structures, on a 5×5×5 mesh (interpolated from a coarser one) with that cutoff at 450 eV and a search for lower electronic and magnetic states, and are extrapolated from a smearing of 0.1 eV to none. PBEsol, RPBE and optB86b-vdW gave single points on the coarse mesh, with spin only where r²SCAN has moments and with those structures stretched to each one's own lattice, and take r²SCAN's correction for the mesh.", "search": "The potential found 10 forms and tried 39 paths between them. r²SCAN then made 10 relaxations, screened the saddles that could matter by single points, and made 2 climbing-image elastic bands, from bent starts. No saddle's vibrations were calculated. The search allows one vacancy, within 5.6 Å of the guest, and at most one host atom on a wrong site, so it leaves out clusters of vacancies. This is diffusion through the perfect lattice, while in a real film grain boundaries are often much faster.", "definitions": "The migration barrier is the highest saddle of the lowest path found on which the guest can travel without end, over the defect's lowest form. The pair has to travel as a whole, so the vacancy must also get round the guest, or leave it and come back. A binding energy is positive where the two attract. The activation energies are the highest saddle over the lone guest on its site, with and without the cost of making the vacancy, and hold at low temperature while few guests are paired. But where a vacancy costs less than the binding energy, most guests on these sites are paired in equilibrium, so the one with equilibrium vacancies counts from the pair, and equals the migration barrier. Clusters aren't allowed for. A guest that prefers another sort of site has to pay that difference too. A removed host atom goes to a reservoir at either of two limits. Each is where the host meets that pure element (hexagonal close-packed Ru; hexagonal close-packed Ti) or, if that comes first, where the other element's vacancies cost nothing. Each method has its own limits, which are named as in r²SCAN. These are outer bounds, which ignore antisites, the host's other compounds and any that the guest would form. A relaxation volume is by how much the defect would swell a free crystal, and directions are on the conventional cell's three axes.", "known_errors": "Against measurements, the main method's activation energies with equilibrium vacancies, taken at a pure element's chemical potential or midway between the two and not at these records' narrower limits, were 51% off on average (2.25 eV, and at worst 101% too high, for Mo in MoSi₂) for 10 cases in TiC, ZrC, NbC, NiAl, MoSi₂, TiSi₂, CoSi₂ and TiN, and 9 were too high. That misses our mark for the values. The other functionals erred alike. The cell's size and the search's limits explain a part. The rest, which wasn't tested, is probably that real samples are off stoichiometry, and diffuse by clusters of defects or along boundaries. So diffusion in a real film may be many decades faster. The barrier wasn't checked apart from the other terms. In tests, a final mesh 1.6 times as dense moved 9 barriers by 0.01 eV on average (0.4% of their size, and 0.03 eV at most), and 21 vacancies' formation energies by 0.03 eV on average (1.4% of their size, and 0.13 eV at most). Cells of twice the size moved 14 barriers by 0.09 eV on average (3.0% of their size, and 0.39 eV at most), and 12 vacancies' formation energies by 0.07 eV on average (2.3% of their size, and 0.29 eV at most). VASP in our DFT code's place moved 7 barriers by 0.01 eV on average (0.3% of their size, and 0.02 eV at most), and 4 vacancies' formation energies by 0.01 eV on average (0.3% of their size, and 0.02 eV at most). The search can miss a lower path or form. Of 53 routes that a test searched again, twice as hard and with other potentials, 4 ended with a saddle or a resting form over 0.1 eV lower, and 2 with one that much higher, by up to 23% of the barrier. Binding energies are less sure in proportion. The denser mesh moved 7 of them by 0.03 eV on average (9% of their size, and 0.06 eV at most), and the larger cells moved 10 by 0.04 eV (10%, and 0.14 eV at most).", "doubts": ["Some of these results are doubtful; see the notes after them."], "host": {"name": "RuTi", "structure": "CsCl type", "space_group": "Pm-3m (221)", "r²SCAN lattice constants, Å": [3.066, 3.066, 3.066], "r²SCAN bulk modulus, GPa": 229, "supercell": "108 sites, at least 13.01 Å from their images", "formation energy, eV per atom": {"r²SCAN": -0.85, "PBEsol": -0.75, "RPBE": -0.74, "optB86b-vdW": -0.76}, "r²SCAN mean Bader charges, e": {"Ru": -1.45, "Ti": 1.45}, "r²SCAN chemical potentials, in eV from the pure elements'": {"Ru-rich": {"Ru": 0.0, "Ti": -1.7}, "Ti-rich": {"Ru": -1.7, "Ti": 0.0}}}, "values": {"migration barrier, eV": {"r²SCAN": 2.71, "PBEsol": 2.71, "RPBE": 2.5, "optB86b-vdW": 2.64}, "vacancy's formation energy, eV": {"against pure Ti": {"r²SCAN": 3.86, "PBEsol": 3.66, "RPBE": 3.38, "optB86b-vdW": 3.44}, "Ru-rich": {"r²SCAN": 2.16, "PBEsol": 2.15, "RPBE": 1.9, "optB86b-vdW": 1.91}, "Ti-rich": {"r²SCAN": 3.86, "PBEsol": 3.66, "RPBE": 3.38, "optB86b-vdW": 3.44}}, "activation energy with equilibrium vacancies, eV": {"Ru-rich": {"r²SCAN": 5.03, "PBEsol": 5.07, "RPBE": 4.56, "optB86b-vdW": 4.74}, "Ti-rich": {"r²SCAN": 6.72, "PBEsol": 6.58, "RPBE": 6.04, "optB86b-vdW": 6.27}}, "binding energy of the lowest pair, eV": {"r²SCAN": -0.15, "PBEsol": -0.21, "RPBE": -0.16, "optB86b-vdW": -0.19}, "activation energy at a fixed concentration of vacancies, eV": {"r²SCAN": 2.86, "PBEsol": 2.92, "RPBE": 2.66, "optB86b-vdW": 2.83}, "r²SCAN binding energy of a pair 5.31 Å apart, eV": -0.17, "the path's highest hop that moves the guest": {"in which": "the guest moves 2.99 Å", "its top over the lowest pair, eV": {"r²SCAN": 2.34, "PBEsol": 2.34, "RPBE": 2.13, "optB86b-vdW": 2.2}}, "directions": "That barrier is for travel in all three dimensions.", "agreement": "r²SCAN, PBEsol, RPBE and optB86b-vdW put the migration barrier from 2.50 to 2.71 eV, a spread of 8% of r²SCAN's value."}, "rates": {"about": "Each is log₁₀ of a rate in s⁻¹, as ν exp(−E/kT) with that functional's energy. ν is 5.8 THz, the frequency in a sine-shaped well of the limiting hop's r²SCAN height, length and mass. That leaves out the entropy and the number of equivalent hops, which can add two or more decades, and an error of 0.1 eV is 0.75 decades at 400 °C.", "one pair's passages over the highest saddle": {"100 °C": {"r²SCAN": -23.9, "PBEsol": -23.8, "RPBE": -21.0, "optB86b-vdW": -22.9}, "400 °C": {"r²SCAN": -7.5, "PBEsol": -7.5, "RPBE": -6.0, "optB86b-vdW": -7.0}, "800 °C": {"r²SCAN": 0.0, "PBEsol": 0.0, "RPBE": 1.0, "optB86b-vdW": 0.4}}}, "the lowest form, in r²SCAN": {"form": "The guest is on a site of Ti, 0.01 Å from its centre. Empty site: Ti (4.3 Å from the guest).", "guest's nearest atoms' distances, Å": {"Ru": [2.66, 2.66, 2.67, 2.67, 2.67, 2.67, 2.67, 2.67], "Ti": [3.01, 3.01, 3.01, 3.02, 3.02, 3.03]}, "guest's Bader charge, e": 1.86, "guest's Bader volume, Å³": 6.0, "guest's moment, μB": 0.0, "relaxation volume, Å³": -8.4, "atoms around the guest (x y z from it, Å)": "Ru 1.52 1.56 1.52; Ru 1.52 -1.56 1.52; Ru 1.54 1.54 -1.55; Ru 1.54 -1.54 -1.55; Ru -1.55 -1.54 1.54; Ru -1.55 1.54 1.54; Ru -1.54 -1.54 -1.54; Ru -1.54 1.54 -1.54; Ti 0.01 -3.01 0.01; Ti 0.01 3.01 0.01; Ti 3.01 0.00 0.09; Ti 0.09 0.00 3.02; Ti -3.02 0.00 0.00; Ti 0.00 0.00 -3.03"}, "the highest saddle, in r²SCAN": {"on a hop in which": "an atom of Ti moves 2.87 Å", "that atom's nearest atoms' distances, Å": {"Ru": [2.35, 2.35, 2.37, 2.37]}, "guest's nearest atoms' distances, Å": {"Ru": [2.65, 2.65, 2.66, 2.66, 2.68, 2.68, 2.69, 2.69], "Ti": [2.99, 3.03, 3.04, 3.05, 3.05, 3.4]}, "guest's Bader charge, e": 1.83, "guest's Bader volume, Å³": 6.3, "guest's moment, μB": 0.0, "relaxation volume, Å³": -2.8, "atoms around the guest (x y z from it, Å)": "Ru 1.53 -1.51 1.56; Ru 1.53 -1.51 -1.55; Ru -1.54 -1.38 1.67; Ru -1.54 -1.39 -1.67; Ru 1.53 1.57 -1.53; Ru 1.53 1.57 1.54; Ru -1.55 1.58 -1.53; Ru -1.55 1.58 1.53; Ti 2.99 0.00 0.00; Ti -3.03 -0.04 0.00; Ti 0.00 3.04 0.00; Ti 0.02 0.04 -3.04; Ti 0.02 0.04 3.05; Ti -1.53 -3.03 0.00"}, "path": {"about": "Energies here are r²SCAN's with the quicker settings, over form A, which is the lowest with the final ones. These hops can be repeated without end, and each round advances the guest by 2.17 Å along [1 0 -1] on average.", "forms": {"A": {"energy, eV": 0.0, "form": "The guest is on a site of Ti, 0.01 Å from its centre. Empty site: Ti (4.3 Å from the guest)."}, "B": {"energy, eV": 0.1, "form": "The guest is on a site of Ti, 0.04 Å from its centre. Empty site: Ti (3.0 Å from the guest)."}}, "hops": [{"from": "A", "to": "B", "in which": "an atom of Ti moves 2.87 Å", "top, eV": 2.71}, {"from": "B", "to": "B", "in which": "the guest moves 2.99 Å", "top, eV": 2.32}, {"from": "B", "to": "A", "in which": "an atom of Ti moves 2.87 Å", "top, eV": 2.71}]}, "notes_on_the_results": {"doubts": ["A host atom's hop limits the path, and atoms can take wrong sites well under its top. Cycles with two host atoms on wrong sites weren't tried, so the barrier is an upper bound."]}, "run_times": ["r²SCAN relaxation of the perfect supercell, in our DFT code (108 atoms): 68 s on 16 vCPUs (AMD EPYC).", "r²SCAN single points at the full cutoff, on the fine mesh with a search for lower electronic states, and on the coarse mesh, in our DFT code, 7 runs (107 to 108 atoms): 961 to 1,806 s each on 16 vCPUs (AMD EPYC, Intel Xeon).", "single points in PBEsol, RPBE, optB86b-vdW, in our DFT code, 4 runs (107 to 108 atoms): 192 to 1,446 s each on 8 vCPUs (AMD EPYC).", "relaxations of a reference crystal or molecule in each functional, in our DFT code, 8 runs (2 to 4 atoms): 5 to 13 s each on 8 vCPUs (AMD EPYC).", "a search for forms and paths with the learned potential PET-OMat-S 1.0, which only proposes structures (107 atoms): 685 s on 8 vCPUs (AMD EPYC).", "a stretch of the search for the lowest path, which is many r²SCAN relaxations and elastic bands, in our DFT code (107 atoms): 1,399 s on 16 vCPUs (AMD EPYC).", "a search for single sites' forms with the learned potential PET-OMat-S 1.0, which only proposes structures, 2 runs (107 to 108 atoms): 53 to 243 s each on 4 vCPUs (AMD EPYC).", "r²SCAN relaxations of one site, in our DFT code, 2 runs (107 to 108 atoms): 101 to 157 s each on 8 vCPUs (AMD EPYC)."]}